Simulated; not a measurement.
{"formula": "CaRh2Ga3", "space_group": "P6/mmm", "property": "relaxed structure and formation energy", "method": {"name": "r²SCAN", "program": "dft", "known_error": "On alloys and other crystals with few anions or none in our tests, it missed measured formation enthalpies by 0.05 eV per atom and volumes by 1.5% on average. Its competing phases and elements may have used any of our builds. Put on one zero, their energies agreed within 0.13 meV per atom in nine of ten, but about one magnetic run in fifty ended in another state."}, "notes": ["A learned potential took the relaxation's first steps, and DFT finished it. No distortion of lower symmetry was looked for, except any that an order of spins or orbitals brings, so the crystal may be unstable against one.", "The hull is built from a list of measured and predicted phases of these elements, in the same method. Most of those were relaxed by a learned potential and then loosely by DFT, which in a few left the potential's cell as it was.", "In our tests the cohesive energies of 22 transition metals missed by 0.4 eV per atom on average, and a compound carries its elements' errors in proportion.", "The states at the Fermi level are averaged over about 0.1 eV.", "A label such as Ca1 counts that element's sites, in the structure's order.", "The formation energy is relative to fcc Ca, fcc Rh and α-Ga."], "structure": {"cell": {"a": 9.312, "c": 4.117}, "sites": [["Ca", "1a", 0, 0, 0], ["Ca", "2d", "1/3", "2/3", 0.5], ["Rh", "6l", 0.1846, 0.3692, 0], ["Ga", "3f", 0.5, 0, 0], ["Ga", "6k", 0.2901, 0, 0.5]], "relaxed_in": "r²SCAN", "before_relaxation": {"source": "a guess, made by putting other elements into another crystal's structure, and relaxing or resizing it with learned potentials", "space_group": "P6/mmm", "cell": {"a": 9.348, "c": 4.109}, "sites": [["Ca", "1a", 0, 0, 0], ["Ca", "2d", "1/3", "2/3", 0.5], ["Rh", "6l", 0.1851, 0.3702, 0], ["Ga", "3f", 0.5, 0, 0], ["Ga", "6k", 0.2904, 0, 0.5]]}}, "values": {"formation_energy_eV_per_atom": -0.723, "energy_above_hull_meV_per_atom": 6, "cohesive_energy_eV_per_atom": 4.3, "band_gap_eV": 0.0, "states_at_fermi_level_per_eV_per_atom": 0.58, "unenhanced_sommerfeld_coefficient_mJ_per_K2_per_mol_of_atoms": 1.37, "density_g_per_cm3": 7.33, "volume_Å3_per_atom": 17.18, "magnetic_order": "none", "dimensions_of_bonding": 3, "is_polar": false, "nearest_neighbours_Å": {"Rh–Ga": 2.54, "Ca–Rh": 2.98}, "neighbours": {"Ca1": "6 Rh at 2.98 Å and 12 Ga at 3.40 Å", "Ca2": "6 Rh at 3.16 Å and 12 Ga (6 at 3.32 and 6 at 3.39 Å)", "Rh": "6 Ga (4 at 2.54 and 2 at 2.56 Å), 2 Rh at 2.98 Å and 3 Ca (1 at 2.98 and 2 at 3.16 Å)", "Ga1": "4 Rh at 2.56 Å, 4 Ga at 2.84 Å and 4 Ca at 3.39 Å", "Ga2": "4 Rh at 2.54 Å, 4 Ga (2 at 2.70 and 2 at 2.84 Å) and 4 Ca (2 at 3.32 and 2 at 3.40 Å)"}, "lowest_mixture_of_other_formulas": [{"formula": "CaRh2Ga2", "space_group": "I4/mmm", "share_of_atoms": 0.556, "formation_energy_eV_per_atom": -0.777, "structure_is_from": "OQMD"}, {"formula": "Ca2Rh3Ga9", "space_group": "C2/c", "share_of_atoms": 0.389, "formation_energy_eV_per_atom": -0.653, "structure_is_from": "Alexandria"}, {"formula": "RhGa", "space_group": "Pm-3m", "share_of_atoms": 0.056, "formation_energy_eV_per_atom": -0.727, "structure_is_from": "the Materials Project"}], "energy_above_that_mixture_meV_per_atom": 3}, "notes_on_the_results": {"notes": ["The crystal lies 6 meV per atom above another structure of this formula, one built by analogy with a form of CaCo₂Ga₃, in space group Cmcm. That structure has a formation energy of −0.729 eV per atom and 17.8 Å³ per atom, and is listed with 12 atoms in its primitive cell. On its own mesh of k-points, that structure's gap is zero in r²SCAN.", "The relaxed crystal is itself among the listed phases, one built by analogy with a form of CaRh₂Cd₃.", "No lower state came from starting with parallel or opposed spins."]}, "run_times": {"relaxation_and_ground_state": ["The learned potential PET-MAD, first guess at the structure, which DFT may not use (18 atoms): 10 s on 4 vCPUs (Intel Xeon).", "r²SCAN single point, 8 runs (18 atoms): from 11 s (160 k-points, light settings) to 72 s (324 k-points) on 4 vCPUs (Intel Xeon), summing to 5.4 min.", "r²SCAN single point, 5 runs (spin-polarised, light settings): from 15 s (36 atoms, 80 k-points) to 21 s (18 atoms, 144 k-points) on 16 vCPUs, summing to 96 s.", "r²SCAN relaxation (18 atoms, 144 k-points, 5 steps): 10 s on 16 vCPUs (Intel Xeon).", "r²SCAN single point with band energies (18 atoms, 250 k-points, bands at 92 k-points): 18 s on 16 vCPUs (Intel Xeon).", "Together these used 55 vCPU-minutes."]}}